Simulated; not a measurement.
{"material": "amorphous C₈₂H₁₈ at 1.945 g/cm³", "family": "covalent amorphous films", "design": {"base": "C", "second": "H", "second_percent": 18, "third": null, "third_percent": 0, "fourth": null, "fourth_percent": 0, "packing": 63}, "nominal_atomic_percent": {"C": 82.0, "H": 18.0}, "method": "One cell of this glass, which learned potentials quenched from the melt and DFT then relaxed. One cell's values scatter about the glass's. Springs hindered gas molecules from forming while it was hot, and where there is Si they also hinder any O from bonding to C or H. The density is an input. So fast a quench leaves far more dangling bonds than a real film has, and the composition may really crystallise or unmix. VASP then calculated the cells in r²SCAN+rVV10 at one k-point, without spin. A cell counts as relaxed if no force is over 0.15 eV/Å. A learned potential proposes how the ions follow a strain or a field, and directions in which it slides are pinned. That can leave one cell's modulus a fifth too high. The moduli are Voigt's averages, an upper bound. Neighbours are counted within 0.4 Å of the sum of their covalent radii but not across four-membered rings, and their means are over the atoms other than hydrogen. The mean bond length averages each kind of bond's median, and leaves out bonds to hydrogen. The formation energy is from the elements' crystals and molecules, whose runs had their own cutoff and k-meshes, with no correction. The electrons' responses are plain r²SCAN's. The spectrum is of independent electrons on a finer mesh, with the empty bands raised by HSE06's shift. The index is at 633 nm, from ε∞ in a finite field, with that spectrum's dispersion. A defect's absorption can pull a cell's index below √ε∞.", "check_against_measurements": {"summary": "Against measurements on deposited films, at their measured densities, this method's mean error, and its root-mean-square error in a change, were: Young's modulus 15% high and 31% (9 cases, and 4 with no value); index 31% high and 76% (10 cases, and 7 with no value); dielectric constant κ 4% low and 23% (13 cases, and 1 with no value). Over amorphous materials of all sorts, they were 1% high and 2% for 50 bond lengths, and 1% high and 13% for 53 coordination numbers. The index did no better than predicting no change. No formation energy or thermal conductivity was compared.", "properties": {"Young's modulus": {"bar": "missed, with an error in a change of 31%, against a bar of 22% and 143% for predicting no change", "least_change_taken_as_resolved": "37%"}, "dielectric constant κ": {"bar": "missed, with an error in a change of 23%, against a bar of 15% and 40% for predicting no change", "least_change_taken_as_resolved": "27%"}, "mean bond length": {"bar": "missed, with an error in a change of 2.7% among films, against a bar of 2% and 22% for predicting no change", "least_change_taken_as_resolved": "4%"}, "mean coordination number": {"bar": "missed, with an error in a change of 13% (15% among films), against a bar of 10% and 69% for predicting no change", "least_change_taken_as_resolved": "17%"}}, "failed": {"refractive index": "an error in a change of 76%, against a bar of 3.5% and 18% for predicting no change"}}, "atoms_in_the_cell": {"C": 91, "H": 20}, "density_g_per_cm3": 1.945, "youngs_modulus_gpa": 180.242, "mean_coordination": 3.033, "mean_bond_length_angstrom": 1.424, "formation_energy_ev_per_atom": 0.28, "pressure_gpa": 2.779, "bulk_modulus_gpa": 127.754, "shear_modulus_gpa": 71.25, "failures": [], "structure_from_the_learned_potential": {"cubic_cell_side_angstrom": 9.832, "positions_angstrom": {"C": [[8.307, 7.878, 4.209], [2.466, 6.74, 5.618], [1.891, 7.775, 3.531], [6.078, 0.359, 6.111], [3.767, 0.555, 3.586], [0.208, 9.654, 3.413], [4.372, 9.648, 9.583], [7.704, 3.103, 7.934], [2.237, 2.293, 4.47], [7.755, 1.37, 4.106], [0.294, 5.614, 9.561], [8.337, 2.554, 0.552], [7.349, 9.678, 6.185], [6.832, 8.109, 8.116], [7.696, 8.914, 7.369], [0.368, 2.599, 7.731], [1.324, 4.256, 1.478], [3.51, 5.829, 3.602], [3.416, 8.502, 9.486], [0.253, 1.11, 1.277], [7.237, 6.929, 2.462], [5.391, 4.604, 5.346], [3.382, 5.865, 5.021], [2.649, 4.047, 0.933], [6.517, 0.656, 0.406], [4.113, 1.04, 9.0], [9.141, 5.534, 1.982], [1.653, 1.14, 9.317], [4.779, 9.575, 3.308], [6.586, 2.054, 4.377], [0.222, 4.066, 3.716], [0.338, 5.166, 1.08], [6.494, 3.379, 7.184], [6.61, 4.247, 6.071], [1.179, 3.646, 2.763], [9.48, 0.834, 2.478], [9.559, 2.002, 0.316], [1.51, 2.547, 6.862], [5.74, 1.461, 5.336], [7.797, 2.481, 1.873], [1.394, 0.499, 0.764], [8.984, 3.232, 7.255], [6.356, 1.793, 9.462], [4.76, 4.635, 1.682], [8.065, 6.791, 0.133], [9.087, 5.015, 3.342], [0.274, 3.605, 5.06], [5.904, 4.012, 1.308], [2.817, 1.41, 8.559], [1.805, 9.187, 1.506], [7.064, 7.697, 9.563], [6.175, 3.164, 3.534], [2.047, 2.649, 3.165], [1.265, 8.805, 2.777], [5.52, 8.508, 3.16], [3.451, 1.511, 4.597], [2.732, 8.328, 0.96], [4.671, 6.766, 8.017], [5.327, 4.221, 3.976], [7.487, 2.612, 9.231], [3.657, 4.934, 0.732], [8.872, 9.049, 4.248], [5.736, 7.431, 7.465], [6.227, 8.213, 0.729], [4.178, 5.49, 7.38], [4.336, 5.287, 5.901], [8.299, 0.345, 5.11], [9.016, 3.84, 5.964], [4.495, 4.909, 3.069], [9.091, 6.349, 9.087], [1.384, 2.846, 5.482], [8.122, 6.389, 1.507], [6.309, 7.884, 2.092], [3.997, 7.124, 9.241], [8.372, 1.602, 2.854], [3.003, 7.107, 1.504], [1.805, 7.734, 4.974], [4.375, 1.914, 5.538], [4.067, 2.471, 6.767], [7.668, 6.763, 3.881], [2.768, 2.179, 7.395], [7.89, 4.596, 5.487], [5.191, 1.935, 8.728], [2.749, 6.815, 2.869], [5.602, 9.472, 0.355], [1.307, 8.787, 5.927], [6.646, 3.226, 2.221], [5.222, 2.754, 7.596], [3.569, 6.325, 0.437], [8.129, 5.409, 4.295], [0.52, 1.95, 8.981]], "H": [[5.609, 7.924, 4.083], [0.236, 8.754, 6.079], [1.081, 5.28, 8.897], [3.137, 5.327, 7.652], [2.422, 6.755, 6.694], [2.93, 0.363, 2.916], [5.918, 7.246, 6.407], [9.041, 6.63, 8.043], [6.162, 4.042, 0.266], [5.332, 0.013, 6.812], [2.697, 2.186, 2.451], [2.694, 8.721, 8.696], [4.699, 4.695, 7.91], [8.681, 9.103, 7.791], [3.068, 3.098, 1.221], [9.162, 0.826, 5.602], [1.765, 8.614, 6.898], [7.475, 0.428, 0.836], [0.716, 0.448, 4.165], [1.595, 9.794, 5.634]]}}, "structure_relaxed_by_dft": {"cubic_cell_side_angstrom": 9.832, "positions_angstrom": {"C": [[8.303, 7.863, 4.251], [2.427, 6.732, 5.622], [1.854, 7.756, 3.528], [6.099, 0.425, 6.171], [3.794, 0.532, 3.617], [0.184, 9.642, 3.42], [4.372, 9.654, 9.636], [7.706, 3.107, 7.923], [2.269, 2.304, 4.453], [7.748, 1.387, 4.095], [0.285, 5.559, 9.541], [8.334, 2.591, 0.556], [7.351, 9.71, 6.205], [6.851, 8.118, 8.117], [7.719, 8.92, 7.38], [0.368, 2.586, 7.709], [1.333, 4.218, 1.458], [3.459, 5.797, 3.608], [3.414, 8.501, 9.511], [0.207, 1.071, 1.251], [7.255, 6.926, 2.463], [5.386, 4.645, 5.353], [3.332, 5.839, 5.025], [2.662, 4.008, 0.896], [6.546, 0.662, 0.371], [4.105, 1.053, 9.049], [9.166, 5.525, 1.986], [1.63, 1.098, 9.306], [4.8, 9.55, 3.337], [6.58, 2.079, 4.375], [0.226, 4.027, 3.688], [0.346, 5.136, 1.067], [6.487, 3.387, 7.173], [6.606, 4.28, 6.092], [1.178, 3.599, 2.726], [9.451, 0.818, 2.466], [9.526, 1.973, 0.292], [1.519, 2.525, 6.843], [5.765, 1.523, 5.368], [7.808, 2.528, 1.873], [1.361, 0.463, 0.739], [8.987, 3.221, 7.234], [6.339, 1.822, 9.479], [4.756, 4.649, 1.688], [8.066, 6.759, 0.13], [9.121, 5.005, 3.338], [0.275, 3.567, 5.037], [5.943, 4.091, 1.326], [2.815, 1.384, 8.564], [1.76, 9.154, 1.499], [7.077, 7.687, 9.564], [6.172, 3.19, 3.54], [2.065, 2.611, 3.145], [1.218, 8.779, 2.764], [5.472, 8.438, 3.152], [3.513, 1.559, 4.593], [2.694, 8.303, 0.959], [4.665, 6.796, 8.015], [5.308, 4.231, 3.993], [7.485, 2.652, 9.227], [3.666, 4.915, 0.718], [8.845, 9.052, 4.256], [5.736, 7.454, 7.463], [6.251, 8.216, 0.729], [4.163, 5.528, 7.38], [4.322, 5.312, 5.904], [8.283, 0.356, 5.098], [9.015, 3.809, 5.934], [4.461, 4.901, 3.074], [9.072, 6.294, 9.07], [1.402, 2.835, 5.47], [8.139, 6.383, 1.51], [6.316, 7.87, 2.095], [3.998, 7.127, 9.256], [8.369, 1.623, 2.848], [2.976, 7.08, 1.509], [1.781, 7.734, 4.969], [4.398, 1.984, 5.53], [4.071, 2.507, 6.799], [7.688, 6.749, 3.882], [2.781, 2.156, 7.406], [7.898, 4.6, 5.478], [5.153, 1.98, 8.793], [2.708, 6.787, 2.868], [5.62, 9.474, 0.361], [1.376, 8.847, 5.906], [6.664, 3.284, 2.238], [5.185, 2.791, 7.628], [3.564, 6.313, 0.441], [8.154, 5.403, 4.305], [0.5, 1.929, 8.965]], "H": [[5.357, 7.743, 3.993], [0.308, 9.01, 5.997], [1.06, 5.202, 8.868], [3.117, 5.348, 7.648], [2.401, 6.772, 6.7], [2.908, 0.264, 3.055], [5.914, 7.259, 6.404], [9.002, 6.55, 8.016], [6.238, 4.169, 0.29], [5.36, 0.104, 6.898], [2.718, 2.136, 2.436], [2.708, 8.724, 8.699], [4.696, 4.743, 7.93], [8.718, 9.101, 7.786], [3.089, 3.056, 1.176], [9.158, 0.841, 5.58], [1.735, 8.6, 6.906], [7.523, 0.422, 0.761], [0.703, 0.432, 4.169], [1.86, 9.79, 5.642]]}}, "run_times": ["melt and quenches on learned NEPs in LAMMPS, and an anneal on PET-MAD-S 1.6, 6 runs (111 to 112 atoms): 5,737 to 7,498 s each on 4 vCPUs (AMD EPYC).", "r²SCAN+rVV10 relaxation in VASP, 5 runs (111 to 112 atoms): 191 to 812 s each on 16 vCPUs (AMD EPYC, Intel Xeon).", "r²SCAN response to a field in VASP, 2 runs (112 atoms): 935 to 3,145 s each on 16 vCPUs (AMD EPYC, Intel Xeon).", "a step, with no result, 2 runs: 6,762 to 9,021 s each on 16 vCPUs (AMD EPYC).", "r²SCAN+rVV10 force constants in VASP, 2 runs (112 atoms): 505 to 613 s each on 16 vCPUs (AMD EPYC).", "r²SCAN+rVV10 elastic constants in VASP, 5 runs (111 to 112 atoms): 555 to 1,205 s each on 16 vCPUs (AMD EPYC).", "HSE06 levels in VASP, 3 runs (111 to 112 atoms): 48 to 202 s each on 16 vCPUs (AMD EPYC, Intel Xeon).", "r²SCAN optical spectrum in VASP, 3 runs (111 to 112 atoms): 160 to 271 s each on 16 vCPUs (AMD EPYC, Intel Xeon).", "r²SCAN response to a field in VASP, with no result: 50 s on 16 vCPUs (AMD EPYC)."]}